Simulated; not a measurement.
{"formula": "LiGdW2O8", "space_group": "P-1", "property": "Mössbauer parameters", "of": {"nucleus": "155Gd"}, "method": {"name": "r²SCAN", "program": "dft", "known_error": "In our tests its isomer shifts missed 17 measured ones by 0.02 mm/s on average, of a range of 0.7."}, "notes": ["The parameters are for atoms at rest. Velocities are for the γ ray of 86.5 keV. The coupling is eQVzz, for the ground level's tabulated quadrupole moment Q of +1270 mb (Stone, IAEA, INDC(NDS)-0833, 2021).", "The isomer shift is against a source in SmPd₃, from the density at the nucleus by a straight line that is fitted to the measured shifts of 17 sites. Thirteen of those sites are in closely related silicides, and none is in an oxide. In our tests on three metals, Vzz was 0.4 to 1.6 times the measured one.", "Spin–orbit coupling is left out, which can move the gradients at and beside Gd and W. In our tests it moved some heavy elements' by next to nothing, and Bi's in Bi₂Se₃ by over half.", "The gradients are those of the magnetic state, whose order, uneven filling of the orbitals or slight distortion can give a site a gradient or an asymmetry that the structure's symmetry forbids.", "The remaining notes are on the crystal's structure and ground state.", "In a wide-gap oxide of Ti, V, Nb, Ta, Mo or W, the gap in r²SCAN is typically 0 to 15% below the measured edge of absorption, by our tests.", "r²SCAN can choose the wrong magnetic order, or give one to a crystal that really has none."], "caution": "The crystal's structure or ground state is in some doubt; see the notes after the results.", "structure": {"cell": {"a": 7.021, "b": 7.301, "c": 7.374, "alpha": 114.66, "beta": 115.23, "gamma": 91.29}, "sites": [["Li", "2i", 0.2534, 0.1727, 0.5016], ["Gd", "2i", 0.1792, 0.7865, 0.9582], ["W", "2i", 0.2585, 0.7954, 0.5284], ["W", "2i", 0.3534, 0.3962, 0.2067], ["O", "2i", 0.0426, 0.8075, 0.5991], ["O", "2i", 0.1347, 0.4878, 0.3006], ["O", "2i", 0.1793, 0.1379, 0.0608], ["O", "2i", 0.1787, 0.8615, 0.3032], ["O", "2i", 0.2862, 0.4885, 0.0083], ["O", "2i", 0.3849, 0.6725, 0.7647], ["O", "2i", 0.4513, 0.0382, 0.7517], ["O", "2i", 0.4849, 0.3278, 0.5124]], "relaxed_in": "r²SCAN", "starting_structure": "a guess, made by putting other elements into another crystal's structure, and relaxing or resizing it with learned potentials"}, "values": {"sites": {"Gd": {"isomer_shift_mm_per_s": 0.59, "quadrupole_coupling_mm_per_s": -2.9, "Vzz_1e21_V_per_m2": -6.6, "asymmetry": 0.73, "Vzz_axis": "at 38° to its shortest bond (to O)"}}}, "ground_state": {"method": "r²SCAN", "program": "dft", "energy_above_hull_meV_per_atom": 0, "magnetic_order": "ferromagnetic", "kind_of_order_is_decided_in_this_method": false}, "notes_on_the_results": {"notes": ["No hyperfine field is given, since in our tests at Eu and Gd its contact part was 3 to 8 times the whole measured field.", "The remaining notes are on the crystal's structure and ground state.", "The magnetic order is undecided, since the lowest states are too close to rank with confidence."]}, "run_times": {"this_property": ["r²SCAN single point with electric field gradients (24 atoms, 150 k-points, spin-polarised): 1.7 min on 16 vCPUs (Intel Xeon)."]}}